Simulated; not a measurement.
{"series": "W on Li's site in different crystals", "what_changes": "the host, in order of its band gap", "about": "These values are gathered from the members' own records, and the series may have further members that aren't given here. A pair of members is compared in the methods that have both. The methods disagree on it if two put it in opposite orders, each by more than any stated margin, and it's otherwise too close to tell if one is within that margin. Signs are counted likewise. A percentage is null where the mean size is within the margin. Agreement between methods doesn't show that they're right.", "quantities": [{"quantity": "the donor level, at which it stops being positive, in eV below the conduction-band bottom", "methods_and_checks": ["Each member is one guest atom in a supercell at one k-point, corrected for the cell's size, and usually by a larger cell in r²SCAN, which in narrow gaps has four. With VASP its structures were searched for in PBEsol and relaxed in r²SCAN, with rVV10 where that is named. The hybrids HSE06 and DD-RSH-CAM, in our DFT code, start mainly from those and from each other's, and r²SCAN's levels are set against HSE06's band edges, so the three aren't independent. Spin–orbit coupling is left out. Where an element has several sites, members may be on different ones. A value that isn't settled is left out, and the members' own records have further doubts. On 104 measured levels r²SCAN was 14% of the gap off on average, which passed our mark. It missed on 3d metals on a site and in Ge. On 105 measured levels HSE06 was 13% of the gap off on average, which passed our mark. It missed on 3d metals on a site, on interstitials and in Ge. On 98 measured levels DD-RSH-CAM was 16% of the gap off on average, which passed our mark. It missed on 3d metals on a site, on interstitials, in Ge, on single acceptors, on interstitial hydrogen and on 3d metals. The tests of the method as it's run here weren't blind: the calculation, and our rules for which values count, were refined after results on those cases had been seen, though nothing was fitted to them. In earlier blind tests against measurement, all three passed our mark on hydrogen and missed it on single donors, and r²SCAN passed it on 3d metals and missed it on single acceptors. A level in the gap is never negative, so the tally of signs says nothing here."], "members": [{"member": "LiNbO3 (R3c)", "note": "It is (+1/−1) in r²SCAN.", "r²SCAN": 1.04, "HSE06": 0.93, "DD-RSH-CAM": 1.23}, {"member": "LiTaO3 (R3c)", "note": "It is (+1/−1) in each method.", "r²SCAN": 1.07, "HSE06": 0.91, "DD-RSH-CAM": 1.1}], "agreement": {"margin": 0.05, "all methods": {"on_each_member's_sign": {"agree": 2, "disagree": 0}, "on_each_pair's_order": {"agree": 0, "disagree": 0, "too_close_to_tell": 1}}, "HSE06 against r²SCAN": {"on_each_member's_sign": {"agree": 2, "disagree": 0}, "on_each_pair's_order": {"agree": 0, "disagree": 0, "too_close_to_tell": 1}, "mean_difference": -0.135, "mean_absolute_difference_as_percent_of_the_mean_size": 12.8, "mean_absolute_difference_in_changes_between_members_as_percent_of_their_mean_size": null}, "DD-RSH-CAM against r²SCAN": {"on_each_member's_sign": {"agree": 2, "disagree": 0}, "on_each_pair's_order": {"agree": 0, "disagree": 0, "too_close_to_tell": 1}, "mean_difference": 0.11, "mean_absolute_difference_as_percent_of_the_mean_size": 10.4, "mean_absolute_difference_in_changes_between_members_as_percent_of_their_mean_size": null}}}, {"quantity": "the acceptor level, at which it turns negative, in eV above the valence-band top", "methods_and_checks": ["Each member is one guest atom in a supercell at one k-point, corrected for the cell's size, and usually by a larger cell in r²SCAN, which in narrow gaps has four. With VASP its structures were searched for in PBEsol and relaxed in r²SCAN, with rVV10 where that is named. The hybrids HSE06 and DD-RSH-CAM, in our DFT code, start mainly from those and from each other's, and r²SCAN's levels are set against HSE06's band edges, so the three aren't independent. Spin–orbit coupling is left out. Where an element has several sites, members may be on different ones. A value that isn't settled is left out, and the members' own records have further doubts. On 104 measured levels r²SCAN was 14% of the gap off on average, which passed our mark. It missed on 3d metals on a site and in Ge. On 105 measured levels HSE06 was 13% of the gap off on average, which passed our mark. It missed on 3d metals on a site, on interstitials and in Ge. On 98 measured levels DD-RSH-CAM was 16% of the gap off on average, which passed our mark. It missed on 3d metals on a site, on interstitials, in Ge, on single acceptors, on interstitial hydrogen and on 3d metals. The tests of the method as it's run here weren't blind: the calculation, and our rules for which values count, were refined after results on those cases had been seen, though nothing was fitted to them. In earlier blind tests against measurement, all three passed our mark on hydrogen and missed it on single donors, and r²SCAN passed it on 3d metals and missed it on single acceptors. A level in the gap is never negative, so the tally of signs says nothing here."], "members": [{"member": "LiNbO3 (R3c)", "note": "It is (+1/−1) in r²SCAN.", "r²SCAN": 3.99, "HSE06": 4.21, "DD-RSH-CAM": 5.1}, {"member": "LiTaO3 (R3c)", "note": "It is (+1/−1) in each method.", "r²SCAN": 4.37, "HSE06": 4.52, "DD-RSH-CAM": 5.44}], "agreement": {"margin": 0.05, "all methods": {"on_each_member's_sign": {"agree": 2, "disagree": 0}, "on_each_pair's_order": {"agree": 1, "disagree": 0}}, "HSE06 against r²SCAN": {"on_each_member's_sign": {"agree": 2, "disagree": 0}, "on_each_pair's_order": {"agree": 1, "disagree": 0}, "mean_difference": 0.185, "mean_absolute_difference_as_percent_of_the_mean_size": 4.4, "mean_absolute_difference_in_changes_between_members_as_percent_of_their_mean_size": 18.4}, "DD-RSH-CAM against r²SCAN": {"on_each_member's_sign": {"agree": 2, "disagree": 0}, "on_each_pair's_order": {"agree": 1, "disagree": 0}, "mean_difference": 1.09, "mean_absolute_difference_as_percent_of_the_mean_size": 26.1, "mean_absolute_difference_in_changes_between_members_as_percent_of_their_mean_size": 10.5}}}, {"quantity": "formation energy from the elements at 0 K, with the Fermi level in mid-gap, in eV", "methods_and_checks": ["The guest comes from its element at 0 K, and any atom that it replaces returns to its own, so no compound limits their chemical potentials. The Fermi level is in the middle of HSE06's gap, and each method has its own lowest charge there. The elements have r²SCAN's structures and magnetic orders in each method, but for weak moments and moves worth under 0.05 eV, and any change that r²SCAN found in a larger supercell is added in each. Unless it's noted otherwise, the r²SCAN and rev-vdW-DF2 values are VASP's, shifted by our DFT code's difference from it on single points in r²SCAN. The HSE06 value comes from the same code and supercells as its levels, with no dispersion forces. The rev-vdW-DF2 value comes from single points in VASP on r²SCAN's structures and spins, at each charge within 0.5 eV of the lowest in r²SCAN. HSE06's and rev-vdW-DF2's formation energies haven't been checked against measurements."], "members": [{"member": "LiNbO3 (R3c)", "note": "HSE06's value rests on elemental W, and a hybrid is poorly suited to a metal with partly filled d bands. The shift of VASP's values is 0.49 eV downwards.", "r²SCAN": -1.85, "HSE06": -1.76, "rev-vdW-DF2": -1.46}, {"member": "LiTaO3 (R3c)", "note": "HSE06's value rests on elemental W, and a hybrid is poorly suited to a metal with partly filled d bands. The shift of VASP's values is 0.49 eV downwards.", "r²SCAN": 0.02, "HSE06": -0.06, "rev-vdW-DF2": 0.23}], "agreement": {"margin": 0.1, "all methods": {"on_each_member's_sign": {"agree": 1, "disagree": 0, "too_close_to_tell": 1}, "on_each_pair's_order": {"agree": 1, "disagree": 0}}, "HSE06 against r²SCAN": {"on_each_member's_sign": {"agree": 1, "disagree": 0, "too_close_to_tell": 1}, "on_each_pair's_order": {"agree": 1, "disagree": 0}, "mean_difference": 0.005, "mean_absolute_difference_as_percent_of_the_mean_size": 9.1, "mean_absolute_difference_in_changes_between_members_as_percent_of_their_mean_size": 9.1}, "rev-vdW-DF2 against r²SCAN": {"on_each_member's_sign": {"agree": 1, "disagree": 0, "too_close_to_tell": 1}, "on_each_pair's_order": {"agree": 1, "disagree": 0}, "mean_difference": 0.3, "mean_absolute_difference_as_percent_of_the_mean_size": 32.1, "mean_absolute_difference_in_changes_between_members_as_percent_of_their_mean_size": 9.6}}}]}